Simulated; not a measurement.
{"series": "the reactions of one O vacancy (at O227, a vacancy of O) in a stack of amorphous HfO₂ on amorphous InGa₃Zn₂O₈, by the reagent", "what_changes": "the reagent", "about": "These values are gathered from the members' own records, and the series may have further members that aren't given here. A pair of members is compared in the methods that have both. The methods disagree on it if two put it in opposite orders, each by more than any stated margin, and it's otherwise too close to tell if one is within that margin. Signs are counted likewise. A percentage is null where the mean size is within the margin. Agreement between methods doesn't show that they're right.", "quantities": [{"quantity": "the barrier from the start, in eV", "methods_and_checks": [{"for": ["H that leaves", "a proton that strips its H"], "about": "Plane-wave PAW DFT, with waves that fade out about a cutoff of 510 eV and end at 561, the one k-point (¼, ¼, ¼) and 0.01 eV of Gaussian smearing. A learned potential proposed each route, and r²SCAN and HSE06 each relaxed its ends and its elastic band, unless a member's note says otherwise. The other hybrids are single points on HSE06's path, and the other functionals on r²SCAN's. Each member has its own lowest route, so the partner atoms can differ, as well as what the series changes. A route has a start and an end. Each is this route's own local minimum, with the reactants or the products side by side, and their lowest form can lie well under it. Against 10 measured activation energies of H₂'s reaction with dangling bonds and of the H's loss, with zero-point terms, HSE06 was 0.35 eV off on average (16% of their size). That missed our marks, but beat predicting no change between like cases. The others' mean misses were: HISS 0.36 eV (17%), r²SCAN 0.39 eV (18%). At the Si and Ge of a channel, its barriers counted from H₂ in the gas were on average 0.33 eV too low (21%), and its energies to free an H atom 0.48 eV too high (18%). Some of the measured barriers count from H₂ dissolved in the oxide, which could move that first error by 0.1 eV (6%) either way. Those are all in Si, SiGe, SiC or SiO₂, and no other material's, passivant's or step's energy was checked."}, {"for": ["H₂"], "about": "Plane-wave PAW DFT, with waves that fade out about a cutoff of 510 eV and end at 561, the one k-point (¼, ¼, ¼) and 0.01 eV of Gaussian smearing. A learned potential proposed each route, and r²SCAN and HSE06 each relaxed its ends and its elastic band, unless a member's note says otherwise. The other hybrids are single points on HSE06's path, and the other functionals on r²SCAN's. Each member has its own lowest route, so the partner atoms can differ, as well as what the series changes. A route has a start and an end. Each is this route's own local minimum, with the reactants or the products side by side, and their lowest form can lie well under it. A site alone was relaxed once from the clean stack's structure, with no search for lower forms. Against 10 measured activation energies of H₂'s reaction with dangling bonds and of the H's loss, with zero-point terms, HSE06 was 0.35 eV off on average (16% of their size). That missed our marks, but beat predicting no change between like cases. The others' mean misses were: HISS 0.36 eV (17%), r²SCAN 0.39 eV (18%). At the Si and Ge of a channel, its barriers counted from H₂ in the gas were on average 0.33 eV too low (21%), and its energies to free an H atom 0.48 eV too high (18%). Some of the measured barriers count from H₂ dissolved in the oxide, which could move that first error by 0.1 eV (6%) either way. Those are all in Si, SiGe, SiC or SiO₂, and no other material's, passivant's or step's energy was checked."}], "members": [{"member": "H that leaves", "note": "The step is H in the O vacancy → the vacancy + H on a nearby anion, in a cell of charge +1.", "HSE06": 0.78, "HISS": 1.0, "r²SCAN": 0.75}, {"member": "H₂", "note": "The step is the O vacancy + H₂ → 2 H on its cations. The two paths differ in whether Ga20–H262 changes, so some of the functionals' spread may come from that.", "HSE06": 1.41, "HISS": 1.4, "r²SCAN": 1.44, "r²SCAN+rVV10": 1.45, "RPBE": 1.54}, {"member": "a proton that strips its H", "note": "The step is H in the O vacancy + H on a nearby anion → the vacancy + H₂, in a cell of charge +2.", "HSE06": 0.61, "HISS": 0.7, "r²SCAN": 0.51}], "agreement": {"margin": 0.05, "all methods": {"on_each_member's_sign": {"agree": 3, "disagree": 0}, "on_each_pair's_order": {"agree": 3, "disagree": 0}}, "HISS against HSE06": {"on_each_member's_sign": {"agree": 3, "disagree": 0}, "on_each_pair's_order": {"agree": 3, "disagree": 0}, "mean_difference": 0.1, "mean_absolute_difference_as_percent_of_the_mean_size": 11.4, "mean_absolute_difference_in_changes_between_members_as_percent_of_their_mean_size": 28.7}, "r²SCAN against HSE06": {"on_each_member's_sign": {"agree": 3, "disagree": 0}, "on_each_pair's_order": {"agree": 3, "disagree": 0}, "mean_difference": -0.0333, "mean_absolute_difference_as_percent_of_the_mean_size": 5.7, "mean_absolute_difference_in_changes_between_members_as_percent_of_their_mean_size": 16.3}}}, {"quantity": "the reverse barrier, in eV", "methods_and_checks": [{"for": ["H that leaves", "a proton that strips its H"], "about": "Plane-wave PAW DFT, with waves that fade out about a cutoff of 510 eV and end at 561, the one k-point (¼, ¼, ¼) and 0.01 eV of Gaussian smearing. A learned potential proposed each route, and r²SCAN and HSE06 each relaxed its ends and its elastic band, unless a member's note says otherwise. The other hybrids are single points on HSE06's path, and the other functionals on r²SCAN's. Each member has its own lowest route, so the partner atoms can differ, as well as what the series changes. A route has a start and an end. Each is this route's own local minimum, with the reactants or the products side by side, and their lowest form can lie well under it. Against 10 measured activation energies of H₂'s reaction with dangling bonds and of the H's loss, with zero-point terms, HSE06 was 0.35 eV off on average (16% of their size). That missed our marks, but beat predicting no change between like cases. The others' mean misses were: HISS 0.36 eV (17%), r²SCAN 0.39 eV (18%). At the Si and Ge of a channel, its barriers counted from H₂ in the gas were on average 0.33 eV too low (21%), and its energies to free an H atom 0.48 eV too high (18%). Some of the measured barriers count from H₂ dissolved in the oxide, which could move that first error by 0.1 eV (6%) either way. Those are all in Si, SiGe, SiC or SiO₂, and no other material's, passivant's or step's energy was checked."}, {"for": ["H₂"], "about": "Plane-wave PAW DFT, with waves that fade out about a cutoff of 510 eV and end at 561, the one k-point (¼, ¼, ¼) and 0.01 eV of Gaussian smearing. A learned potential proposed each route, and r²SCAN and HSE06 each relaxed its ends and its elastic band, unless a member's note says otherwise. The other hybrids are single points on HSE06's path, and the other functionals on r²SCAN's. Each member has its own lowest route, so the partner atoms can differ, as well as what the series changes. A route has a start and an end. Each is this route's own local minimum, with the reactants or the products side by side, and their lowest form can lie well under it. A site alone was relaxed once from the clean stack's structure, with no search for lower forms. Against 10 measured activation energies of H₂'s reaction with dangling bonds and of the H's loss, with zero-point terms, HSE06 was 0.35 eV off on average (16% of their size). That missed our marks, but beat predicting no change between like cases. The others' mean misses were: HISS 0.36 eV (17%), r²SCAN 0.39 eV (18%). At the Si and Ge of a channel, its barriers counted from H₂ in the gas were on average 0.33 eV too low (21%), and its energies to free an H atom 0.48 eV too high (18%). Some of the measured barriers count from H₂ dissolved in the oxide, which could move that first error by 0.1 eV (6%) either way. Those are all in Si, SiGe, SiC or SiO₂, and no other material's, passivant's or step's energy was checked."}], "members": [{"member": "H that leaves", "note": "The step is H in the O vacancy → the vacancy + H on a nearby anion, in a cell of charge +1.", "HSE06": 0.82, "HISS": 0.87, "r²SCAN": 0.72}, {"member": "H₂", "note": "The step is the O vacancy + H₂ → 2 H on its cations. The two paths differ in whether Ga20–H262 changes, so some of the functionals' spread may come from that.", "HSE06": 1.4, "HISS": 1.54, "r²SCAN": 1.4, "r²SCAN+rVV10": 1.38, "RPBE": 1.2}, {"member": "a proton that strips its H", "note": "The step is H in the O vacancy + H on a nearby anion → the vacancy + H₂, in a cell of charge +2.", "HSE06": 0.13, "HISS": 0.21, "r²SCAN": 0.12}], "agreement": {"margin": 0.05, "all methods": {"on_each_member's_sign": {"agree": 3, "disagree": 0}, "on_each_pair's_order": {"agree": 3, "disagree": 0}}, "HISS against HSE06": {"on_each_member's_sign": {"agree": 3, "disagree": 0}, "on_each_pair's_order": {"agree": 3, "disagree": 0}, "mean_difference": 0.09, "mean_absolute_difference_as_percent_of_the_mean_size": 11.5, "mean_absolute_difference_in_changes_between_members_as_percent_of_their_mean_size": 7.1}, "r²SCAN against HSE06": {"on_each_member's_sign": {"agree": 3, "disagree": 0}, "on_each_pair's_order": {"agree": 3, "disagree": 0}, "mean_difference": -0.0367, "mean_absolute_difference_as_percent_of_the_mean_size": 4.7, "mean_absolute_difference_in_changes_between_members_as_percent_of_their_mean_size": 7.9}}}, {"quantity": "the reaction energy, in eV", "methods_and_checks": [{"for": ["H that leaves", "a proton that strips its H"], "about": "Plane-wave PAW DFT, with waves that fade out about a cutoff of 510 eV and end at 561, the one k-point (¼, ¼, ¼) and 0.01 eV of Gaussian smearing. A learned potential proposed each route, and r²SCAN and HSE06 each relaxed its ends and its elastic band, unless a member's note says otherwise. The other hybrids are single points on HSE06's path, and the other functionals on r²SCAN's. Each member has its own lowest route, so the partner atoms can differ, as well as what the series changes. A route has a start and an end. Each is this route's own local minimum, with the reactants or the products side by side, and their lowest form can lie well under it. Against 10 measured activation energies of H₂'s reaction with dangling bonds and of the H's loss, with zero-point terms, HSE06 was 0.35 eV off on average (16% of their size). That missed our marks, but beat predicting no change between like cases. The others' mean misses were: HISS 0.36 eV (17%), r²SCAN 0.39 eV (18%). At the Si and Ge of a channel, its barriers counted from H₂ in the gas were on average 0.33 eV too low (21%), and its energies to free an H atom 0.48 eV too high (18%). Some of the measured barriers count from H₂ dissolved in the oxide, which could move that first error by 0.1 eV (6%) either way. Those are all in Si, SiGe, SiC or SiO₂, and no other material's, passivant's or step's energy was checked."}, {"for": ["H₂"], "about": "Plane-wave PAW DFT, with waves that fade out about a cutoff of 510 eV and end at 561, the one k-point (¼, ¼, ¼) and 0.01 eV of Gaussian smearing. A learned potential proposed each route, and r²SCAN and HSE06 each relaxed its ends and its elastic band, unless a member's note says otherwise. The other hybrids are single points on HSE06's path, and the other functionals on r²SCAN's. Each member has its own lowest route, so the partner atoms can differ, as well as what the series changes. A route has a start and an end. Each is this route's own local minimum, with the reactants or the products side by side, and their lowest form can lie well under it. A site alone was relaxed once from the clean stack's structure, with no search for lower forms. Against 10 measured activation energies of H₂'s reaction with dangling bonds and of the H's loss, with zero-point terms, HSE06 was 0.35 eV off on average (16% of their size). That missed our marks, but beat predicting no change between like cases. The others' mean misses were: HISS 0.36 eV (17%), r²SCAN 0.39 eV (18%). At the Si and Ge of a channel, its barriers counted from H₂ in the gas were on average 0.33 eV too low (21%), and its energies to free an H atom 0.48 eV too high (18%). Some of the measured barriers count from H₂ dissolved in the oxide, which could move that first error by 0.1 eV (6%) either way. Those are all in Si, SiGe, SiC or SiO₂, and no other material's, passivant's or step's energy was checked."}], "members": [{"member": "H that leaves", "note": "The step is H in the O vacancy → the vacancy + H on a nearby anion, in a cell of charge +1.", "HSE06": -0.04, "HISS": 0.13, "r²SCAN": 0.03}, {"member": "H₂", "note": "The step is the O vacancy + H₂ → 2 H on its cations. The two paths differ in whether Ga20–H262 changes, so some of the functionals' spread may come from that.", "HSE06": 0.01, "HISS": -0.15, "r²SCAN": 0.05, "r²SCAN+rVV10": 0.07, "RPBE": 0.34}, {"member": "a proton that strips its H", "note": "The step is H in the O vacancy + H on a nearby anion → the vacancy + H₂, in a cell of charge +2.", "HSE06": 0.48, "HISS": 0.49, "r²SCAN": 0.39}], "agreement": {"margin": 0.05, "all methods": {"on_each_member's_sign": {"agree": 1, "disagree": 1, "too_close_to_tell": 1}, "on_each_pair's_order": {"agree": 2, "disagree": 0, "too_close_to_tell": 1}}, "HISS against HSE06": {"on_each_member's_sign": {"agree": 1, "disagree": 0, "too_close_to_tell": 2}, "on_each_pair's_order": {"agree": 2, "disagree": 0, "too_close_to_tell": 1}, "mean_difference": 0.00667, "mean_absolute_difference_as_percent_of_the_mean_size": 64.2, "mean_absolute_difference_in_changes_between_members_as_percent_of_their_mean_size": 63.5}, "r²SCAN against HSE06": {"on_each_member's_sign": {"agree": 1, "disagree": 0, "too_close_to_tell": 2}, "on_each_pair's_order": {"agree": 2, "disagree": 0, "too_close_to_tell": 1}, "mean_difference": 0.00667, "mean_absolute_difference_as_percent_of_the_mean_size": 37.7, "mean_absolute_difference_in_changes_between_members_as_percent_of_their_mean_size": 30.8}}}]}